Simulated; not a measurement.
{"material": "amorphous SiO₂/largely crystalline HfO₂ with an oxide layer of 75% Ta and 25% Sn", "family": "dipole layers between amorphous silica and largely crystalline hafnia", "design": {"dopant": "Ta", "codopant": "Sn", "share": 25}, "added_cations_1e14_per_cm2": {"Sn": 1.81, "Ta": 5.44}, "method": "Learned potentials made this structure. NEP89 quenched the two films, and PET-MAD relaxed them, and then, with every mass set to 25 u, melted the middle of the stack at 5000 K, held it at 3200 K for 4.5 ps, cooled it to 1400 K in 9 ps and then to 100 K, and relaxed it. r²SCAN at 500 eV (PAW, Γ point, dipole correction) then relaxed it for up to 12 steps, towards 0.12 eV/Å. Atoms tagged 0 stayed where the potentials put them, and those tagged 2 moved as one body. The undoped stacks' and crystalline oxides' values were calculated beforehand in the DFT code, with the same PAW files. A threshold shift is the vacuum step of a blank, which is the same stack with a layer of HfO₂, less this stack's.", "check_against_measurements": "This method missed its check: for six elements, differences between mean shifts were 0.32 V off, where 0.25 was allowed and predicting no change gives 0.44. That supports a large change's direction, and not its size. The other quantities are unchecked. No measured shift was compared for Sn.", "limits": "There is no silicon channel, gate metal or fixed charge, and the layer was put at the interface by hand. The potentials have no explicit long-range electrostatics. PET-MAD's energies favour large dipoles more than r²SCAN's do, so it probably exaggerates differences between layers. The slab's free faces can set its gap. The melt's height is fixed by an assumed volume for each oxide, which the added thickness mostly repeats.", "note": "This is one small glass. Its step scatters from glass to glass by 0.6 to 1.2 V, depending on the layer, so only the mean of many is a prediction. A state's shares are as the DFT code divides it among the atoms, and another division would give other shares.", "zero_of_the_shifts": "The blank only adds HfO₂ to HfO₂, which should shift nothing, yet its vacuum step lies 0.26 ± 0.05 V from that of the stack with no layer, for an unknown cause. So the zero of these shifts is unsure by about that much, and those from the blank were mostly more negative than the measured ones. This layer's mean shift is negative from the blank and positive from the stack with no layer, so the calculation doesn't show which way it moves a threshold.", "threshold_shift_of_all_cells_V": {"mean": -0.155, "standard_error": 0.073, "cells": 118, "mean_from_the_stack_with_no_layer": 0.145}, "r2SCAN": {"vacuum_step_hafnia_less_silica_eV": -1.195, "slab_gap_eV": 3.66, "highest_filled_state_shares": {"Si": 0.0, "O": 0.95, "Hf": 0.05, "Sn": 0.0, "Ta": 0.0}, "lowest_empty_state_shares": {"Si": 0.01, "O": 0.45, "Hf": 0.34, "Sn": 0.04, "Ta": 0.16}, "threshold_shift_V": -0.41, "largest_force_left_eV_per_angstrom": 0.037, "dopants": {"Sn": {"effective_coordination_number": 4.3, "oxygen_bond_angstrom": 1.959, "share_of_its_oxygens_on_Si": 0.5, "share_of_its_oxygens_on_Hf": 0.38}, "Ta": {"effective_coordination_number": 4.78, "oxygen_bond_angstrom": 1.923, "share_of_its_oxygens_on_Si": 0.21, "share_of_its_oxygens_on_Hf": 0.71}}, "Si_O_Si_bridges": 41, "oxygens_on_one_Si": 14, "O_O_bonds": 0}, "structure_from_the_learned_potentials": {"cell_angstrom": [10.5, 10.5, 30.0], "elements": "Si Si O O Si O O Si O Si Si Si O O O O Si Si O O O O Si O O O O O Si O Si O O O O O Si O Si O Si O O O O O O O O O Si O Si Si Si Si O Si O O O O O Si Si O O O O O O Si O Hf O Hf O O O O O O O O O Hf O Hf Hf O O O O O O Hf Hf O Hf Hf O O O O O O Hf Hf O Hf Hf Hf O O Hf O Hf O O Hf O Hf O O Hf Hf O Hf O O O O O O Hf O O O O Hf O Hf O O O Sn O O O Sn O O Ta Ta Ta Ta O O O O O Ta O O O O O Ta O O O", "tags": "011000010001101000101101010110100101011010111000000101110001111011010101222121111121211212211212111121122221112122212222222212112221112211221111111111111111111111111111111", "positions_angstrom": [[4.136, 7.156, 6.508], [7.856, 10.486, 12.084], [7.116, 2.917, 11.143], [8.192, 3.64, 8.826], [0.783, 10.255, 6.16], [3.46, 0.611, 9.192], [5.888, 6.121, 8.727], [5.875, 6.963, 11.776], [10.328, 5.417, 8.105], [1.398, 2.364, 6.654], [1.23, 7.497, 6.079], [7.668, 5.147, 12.824], [8.698, 9.556, 11.043], [1.045, 3.868, 6.23], [4.662, 2.552, 10.61], [9.166, 0.664, 9.025], [3.33, 0.616, 7.585], [4.938, 7.411, 9.123], [6.147, 5.408, 12.22], [4.761, 0.127, 7.045], [7.879, 3.027, 16.618], [7.966, 6.53, 13.614], [5.347, 4.935, 7.704], [9.946, 7.422, 11.853], [4.253, 4.158, 8.614], [10.001, 2.39, 19.156], [7.31, 9.97, 7.261], [1.29, 6.322, 10.061], [8.794, 7.948, 10.841], [4.71, 5.647, 6.389], [8.425, 3.57, 10.451], [0.608, 2.029, 8.034], [0.932, 1.259, 5.524], [1.001, 0.912, 10.329], [3.703, 7.352, 8.067], [2.108, 3.688, 10.202], [5.804, 9.42, 7.329], [3.728, 5.159, 10.971], [2.504, 5.085, 13.839], [8.168, 1.87, 6.88], [10.399, 1.646, 9.446], [9.794, 10.191, 6.756], [5.18, 2.032, 13.064], [6.463, 0.501, 11.392], [3.658, 6.127, 14.308], [0.265, 6.257, 5.636], [1.03, 7.616, 7.708], [5.348, 8.243, 6.261], [2.071, 10.156, 7.178], [5.714, 8.797, 8.833], [7.937, 3.423, 7.253], [9.843, 2.796, 10.439], [8.584, 0.428, 7.503], [2.456, 0.241, 10.454], [3.778, 3.776, 10.085], [2.07, 5.2, 10.931], [6.418, 3.913, 7.076], [10.377, 4.962, 6.543], [2.784, 7.264, 5.651], [4.728, 7.404, 10.72], [2.066, 9.168, 10.625], [8.614, 4.836, 11.493], [9.179, 5.185, 15.986], [0.256, 6.779, 8.874], [5.858, 2.008, 11.57], [7.288, 7.424, 11.084], [2.973, 2.084, 6.955], [9.438, 7.574, 9.383], [0.846, 8.879, 5.309], [2.498, 8.115, 13.158], [8.918, 4.305, 6.298], [8.656, 3.796, 15.375], [3.624, 0.193, 24.627], [10.244, 7.191, 23.164], [6.11, 1.942, 22.864], [8.736, 5.656, 20.58], [6.108, 5.441, 22.871], [7.018, 1.927, 18.899], [2.971, 8.511, 16.071], [3.324, 1.941, 15.674], [10.37, 4.305, 20.811], [0.644, 9.025, 19.331], [0.859, 8.939, 22.871], [5.305, 3.393, 17.236], [0.856, 5.442, 22.877], [1.456, 3.073, 15.372], [1.824, 1.751, 20.19], [2.331, 1.942, 24.256], [4.815, 9.413, 17.224], [8.872, 3.69, 24.632], [8.833, 1.947, 22.668], [7.708, 3.764, 20.445], [3.418, 3.324, 19.166], [3.586, 1.948, 22.672], [6.019, 8.809, 18.578], [10.244, 3.691, 23.16], [6.906, 3.93, 18.512], [4.748, 7.124, 20.999], [3.835, 1.777, 20.54], [8.372, 1.642, 20.409], [6.109, 8.94, 22.868], [6.059, 0.308, 16.579], [7.485, 10.232, 20.714], [3.584, 8.939, 22.675], [3.622, 3.691, 24.63], [8.83, 5.44, 22.675], [2.33, 5.44, 24.26], [5.982, 8.835, 20.51], [7.797, 3.998, 13.994], [9.132, 8.846, 20.41], [2.33, 8.94, 24.259], [7.195, 8.095, 14.505], [8.872, 0.194, 24.622], [8.871, 7.191, 24.634], [7.579, 8.94, 24.256], [10.056, 7.135, 21.085], [10.247, 0.192, 23.155], [6.431, 3.69, 24.681], [3.581, 5.44, 22.674], [7.581, 1.942, 24.252], [3.621, 7.19, 24.628], [4.997, 0.192, 23.157], [6.434, 0.193, 24.681], [1.181, 3.69, 24.687], [0.438, 0.563, 19.087], [7.579, 5.44, 24.258], [0.607, 7.159, 17.178], [7.79, 0.966, 17.149], [1.184, 0.192, 24.682], [1.181, 7.193, 24.691], [6.431, 7.192, 24.684], [3.328, 8.651, 18.584], [4.089, 0.896, 18.45], [10.018, 0.264, 20.988], [4.993, 3.691, 23.156], [8.833, 8.937, 22.673], [4.734, 3.604, 21.116], [8.963, 0.136, 18.654], [0.859, 1.943, 22.868], [4.994, 7.189, 23.158], [9.953, 2.85, 14.967], [1.225, 3.619, 19.495], [5.461, 5.246, 19.137], [8.944, 7.752, 18.723], [2.366, 5.407, 19.873], [0.922, 8.654, 12.164], [5.495, 7.786, 13.152], [7.478, 7.454, 20.767], [1.715, 3.119, 17.407], [9.987, 0.803, 14.101], [8.796, 1.215, 12.583], [1.422, 1.417, 14.08], [9.258, 6.726, 17.217], [3.482, 1.334, 13.651], [3.773, 2.454, 17.467], [3.841, 8.059, 14.397], [4.85, 0.132, 21.01], [7.54, 9.64, 13.426], [1.668, 5.449, 12.474], [8.992, 0.437, 15.729], [0.055, 9.489, 13.664], [4.133, 5.373, 20.444], [3.987, 10.153, 14.201], [3.047, 0.787, 11.879], [2.901, 3.493, 13.758], [8.441, 5.304, 18.479], [5.486, 8.203, 15.668], [1.712, 8.671, 17.732], [1.377, 10.49, 17.369], [8.346, 7.879, 16.113], [1.439, 5.002, 15.063]]}, "structure_after_r2SCAN": {"cell_angstrom": [10.5, 10.5, 30.0], "elements": "Si Si O O Si O O Si O Si Si Si O O O O Si Si O O O O Si O O O O O Si O Si O O O O O Si O Si O Si O O O O O O O O O Si O Si Si Si Si O Si O O O O O Si Si O O O O O O Si O Hf O Hf O O O O O O O O O Hf O Hf Hf O O O O O O Hf Hf O Hf Hf O O O O O O Hf Hf O Hf Hf Hf O O Hf O Hf O O Hf O Hf O O Hf Hf O Hf O O O O O O Hf O O O O Hf O Hf O O O Sn O O O Sn O O Ta Ta Ta Ta O O O O O Ta O O O O O Ta O O O", "tags": "011000010001101000101101010110100101011010111000000101110001111011010101222121111121211212211212111121122221112122212222222212112221112211221111111111111111111111111111111", "positions_angstrom": [[4.136, 7.156, 6.508], [7.941, 10.48, 12.08], [7.179, 2.923, 11.137], [8.192, 3.64, 8.826], [0.783, 10.255, 6.16], [3.46, 0.611, 9.192], [5.888, 6.121, 8.727], [5.968, 6.92, 11.734], [10.328, 5.417, 8.105], [1.398, 2.364, 6.654], [1.23, 7.497, 6.079], [7.757, 5.1, 12.795], [8.736, 9.534, 11.026], [1.045, 3.868, 6.23], [4.725, 2.543, 10.592], [9.166, 0.664, 9.025], [3.33, 0.616, 7.585], [4.938, 7.411, 9.123], [6.234, 5.369, 12.192], [4.761, 0.127, 7.045], [8.203, 2.855, 16.517], [8.071, 6.474, 13.58], [5.347, 4.935, 7.704], [9.988, 7.365, 11.822], [4.253, 4.158, 8.614], [10.419, 2.17, 19.052], [7.31, 9.97, 7.261], [1.307, 6.3, 10.056], [8.844, 7.938, 10.828], [4.71, 5.647, 6.389], [8.482, 3.563, 10.432], [0.608, 2.029, 8.034], [0.932, 1.259, 5.524], [1.014, 0.847, 10.328], [3.703, 7.352, 8.067], [2.137, 3.658, 10.201], [5.804, 9.42, 7.329], [3.752, 5.138, 10.975], [2.635, 5.014, 13.776], [8.168, 1.87, 6.88], [10.426, 1.61, 9.445], [9.794, 10.191, 6.756], [5.291, 2.003, 13.034], [6.559, 0.498, 11.364], [3.845, 6.023, 14.156], [0.265, 6.257, 5.636], [1.03, 7.616, 7.708], [5.348, 8.243, 6.261], [2.071, 10.156, 7.178], [5.714, 8.797, 8.833], [7.937, 3.423, 7.253], [9.895, 2.785, 10.416], [8.584, 0.428, 7.503], [2.477, 0.182, 10.434], [3.809, 3.753, 10.089], [2.093, 5.168, 10.923], [6.418, 3.913, 7.076], [10.377, 4.962, 6.543], [2.784, 7.264, 5.651], [4.777, 7.369, 10.725], [2.132, 9.096, 10.53], [8.695, 4.828, 11.454], [9.344, 5.1, 15.858], [0.256, 6.779, 8.874], [5.934, 1.994, 11.539], [7.355, 7.37, 11.015], [2.973, 2.084, 6.955], [9.462, 7.596, 9.357], [0.846, 8.879, 5.309], [2.639, 8.027, 13.095], [8.918, 4.305, 6.298], [8.864, 3.7, 15.254], [4.071, -0.1, 24.528], [10.691, 6.897, 23.064], [6.557, 1.648, 22.764], [9.131, 5.375, 20.521], [6.555, 5.147, 22.771], [7.388, 1.708, 18.805], [3.196, 8.341, 15.981], [3.593, 1.882, 15.556], [10.795, 3.981, 20.783], [1.014, 8.788, 19.275], [1.306, 8.646, 22.772], [5.669, 3.165, 17.136], [1.303, 5.148, 22.777], [1.685, 2.991, 15.33], [2.256, 1.479, 20.094], [2.778, 1.648, 24.156], [5.155, 9.203, 17.195], [9.32, 3.396, 24.533], [9.28, 1.653, 22.568], [8.13, 3.505, 20.331], [3.826, 3.086, 19.094], [4.033, 1.655, 22.572], [6.358, 8.537, 18.505], [10.691, 3.398, 23.061], [7.307, 3.716, 18.406], [5.192, 6.832, 20.911], [4.265, 1.503, 20.441], [8.775, 1.379, 20.307], [6.556, 8.647, 22.769], [6.526, -0.04, 16.47], [7.909, 9.953, 20.612], [4.032, 8.646, 22.575], [4.069, 3.397, 24.53], [9.278, 5.146, 22.576], [2.777, 5.146, 24.161], [6.418, 8.549, 20.43], [7.918, 3.918, 13.931], [9.574, 8.58, 20.34], [2.777, 8.646, 24.159], [7.385, 8.056, 14.496], [9.32, -0.1, 24.523], [9.318, 6.897, 24.534], [8.026, 8.646, 24.157], [10.486, 6.835, 20.957], [10.694, -0.102, 23.056], [6.878, 3.396, 24.582], [4.028, 5.146, 22.574], [8.028, 1.648, 24.153], [4.068, 6.896, 24.529], [5.444, -0.102, 23.058], [6.881, -0.101, 24.582], [1.628, 3.396, 24.588], [0.834, 0.334, 19.01], [8.026, 5.146, 24.159], [0.899, 6.932, 17.119], [8.178, 0.764, 17.074], [1.631, -0.102, 24.582], [1.628, 6.899, 24.592], [6.878, 6.898, 24.585], [3.677, 8.35, 18.499], [4.475, 0.658, 18.259], [10.435, 0.015, 20.897], [5.44, 3.397, 23.057], [9.28, 8.644, 22.574], [5.173, 3.316, 21.015], [9.353, -0.023, 18.576], [1.306, 1.649, 22.769], [5.441, 6.895, 23.058], [10.188, 2.825, 14.78], [1.628, 3.37, 19.437], [5.862, 4.997, 19.035], [9.244, 7.693, 18.577], [2.771, 5.158, 19.82], [1.063, 8.477, 12.076], [5.665, 7.779, 13.095], [7.917, 7.156, 20.677], [2.063, 2.979, 17.348], [10.201, 0.777, 13.957], [8.906, 1.208, 12.537], [1.642, 1.297, 14.083], [9.536, 6.613, 17.118], [3.638, 1.204, 13.602], [4.119, 2.275, 17.365], [4.025, 7.951, 14.299], [5.272, -0.144, 20.892], [7.656, 9.649, 13.435], [1.705, 5.428, 12.472], [9.454, 0.36, 15.689], [0.212, 9.479, 13.459], [4.542, 5.094, 20.359], [4.183, 10.034, 14.134], [3.126, 0.689, 11.838], [2.971, 3.42, 13.636], [8.823, 5.151, 18.412], [5.68, 7.982, 15.611], [2.056, 8.418, 17.664], [1.765, 10.251, 17.316], [8.647, 7.797, 16.001], [1.676, 4.927, 15.085]]}, "run_times": ["melt and quench of 2 cells with the learned potential PET-MAD, 64 runs (171 atoms): 2,475 to 5,397 s each on 4 vCPUs (AMD EPYC, Intel Xeon).", "r²SCAN relaxation, 128 runs (171 atoms): 139 to 2,448 s each on 16 vCPUs (AMD EPYC, Intel Xeon).", "HSE06 single point, 4 runs (171 atoms): 484 to 1,053 s each on 16 vCPUs (AMD EPYC, Intel Xeon)."]}